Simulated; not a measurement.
{"property": "capture of carriers at a defect's level", "host": "SiGe, ordered as zinc blende (the real alloy is random)", "formula": "SiGe", "space_group": "F-43m", "defect": "B on a site of Si next to a vacancy of Si", "symbol": "B_Si–v_Si", "level": "(-1/-2)", "series": ["Capture at the levels of B_Si–v_Si in SiGe, ordered as zinc blende (the real alloy is random)", "Capture at the (-1/-2) level of B_Si in SiGe, ordered as zinc blende (the real alloy is random), alone and with a neighbouring defect", "Capture at the (-1/-2) level of v_Si in SiGe, ordered as zinc blende (the real alloy is random), alone and with a neighbouring defect"], "method": "Every value is calculated by DFT, and not measured, in our plane-wave PAW DFT code. Each is under its method's name: the screened hybrid HSE06; DD-r²SCAN, which is r²SCAN with a share of 1/ε∞ = 0.081 of unscreened exact exchange; the middle-range hybrid HISS; or plain r²SCAN, whose gap is too narrow. The cell has 216 sites, on r²SCAN's lattice, with a shifted 2×2×2 k-mesh and smooth cutoffs centred on 360 eV (HSE06 and HISS) and 390 eV (DD-r²SCAN and r²SCAN). The defect's runs and the band edges take large frozen cores for Ge. Each charge's start came from a search of many sites, shapes and spins in r²SCAN and HSE06, on an earlier build. HSE06 relaxed those starts. To find two states that a downhill path joins, one charge's structure is then given the other charge and relaxed. Each method relaxed both states at those spins, and followed each along the line through the minima, with closed shells kept unpolarised. Lower electronic states were searched for at both minima's structures, and not at the other points. The points take a looser SCF tolerance than the default, which moved a test's energy by under 0.2 meV. Where the carrier leaves its orbital on the defect, the difference of the two curves is extended as a straight line. Levels have Kumagai and Oba's correction (Phys. Rev. B 89, 195205), and count from that method's own band edges. Cross-sections follow Alkauskas, Yan and Van de Walle (Phys. Rev. B 90, 075202), on each method's anharmonic curves. All take HSE06's electron–phonon coupling with the bands within 26 meV of the edge, uncorrected for the cell's charge, and a point charge's Sommerfeld factor at HSE06's harmonic mean mass. That analysis is by our own code. There is no spin–orbit coupling, dispersion term, vibrational entropy or narrowing of the gap by vibrations.", "lab_check": {"result": "This kind missed most of the marks that were set before it was compared with measurements. Only its levels passed. The figures are HSE06's, mostly for Si, Ge and GaN, and no gate oxide or silicon nitride was checked.", "levels": "Passed in HSE06 and DD-r²SCAN, and missed in the other two. 55 of 57 were found, and missed by 0.13 eV on average (10% of the gap), and by up to 0.67. DD-r²SCAN's missed by 0.13, HISS's by 0.18 and r²SCAN's by 0.28. Differences within a host missed by 0.14 eV, which is 90% of their mean size, though those over 0.2 eV had the right sign in 93% of pairs. The only three in oxides (Ga₂O₃ and ZnO) were all about 0.4 eV too shallow (34 to 71% of their depth). HSE06's gaps of GaN and AlN are 8% too narrow, and the other hybrids' 5 to 16% too wide. Oxides' gaps may be further off.", "relaxation_energies": "Missed. 20 were too large by 0.17 eV on average (53% of the measured mean), as an offset and not a factor, and the other hybrids' were larger still. In GaN about 0.07 eV of that comes from how the measured ones are defined. Changes within a host were good to 28%, and those over 0.1 eV had the right sign in 96% of pairs. Ten phonon energies were 37% too low, largely as they leave out the ions beyond the cell.", "light": "Missed. All 16 energies were too low, by 0.45 eV on average (17%; DD-r²SCAN's missed by 12% and HISS's by 11%) and by up to 1.3 in ZnO, though changes over 0.2 eV within a host all had the right sign. Ten widths in GaN were within 11% on average, but their order was unreliable.", "cross_sections": "Missed badly. 30 of 44 got a value. The 16 that release under three times their relaxation energy were off by a median factor of 10, and by up to 10⁵. The other 14 were off by a median factor of about 6,000, and by up to 10¹⁰ or more, nearly all too low, as were all 7 at attractive centres.", "barriers": "Missed. The cross-sections' own had a value for only 11, which missed by 0.02 eV on average, or as much as their size. Of the 16 classical barriers on the curves, 8 were under 0.1 eV, and the rest were 0.12 to 2.3 eV. So a high barrier or a small cross-section here doesn't show that the real capture is slow."}, "known_error": "A random sample, of 69 levels of 25 defects, was repeated in HSE06 in a cell about twice as large, at one k-point. In gaps over 2 eV the levels moved by 0.3% of the gap on average, the relaxation energies by 1.5% of their mean and the barriers by 5% of theirs. In narrower gaps those were 1.3%, 7% and 27%, the last mostly in a few cases. Cross-sections typically moved under twofold, but at worst by over 10⁵ (in Ge). By the later, fuller set of those repeats, about one in nine distances between the minima, and one in seven Huang–Rhys factors, moved by 10% or more. Searching 26 crossings in all coordinates changed their barriers by about 20% of their mean, and lowered 5 by over 0.1 eV. In a small cell, VASP's HSE06 repeated 172 sums of the two relaxation energies to 0.3% of their mean in the wider gaps, and to 0.5% in the narrower. In one more it ended in another electronic state, and was 55% higher. A barrier that rests on an extended curve is rough. Searching 61 defects again, with three times the random moves, found a lower state at 7 of their 183 stable charges (4%).", "definitions": "Q is the mass-weighted distance along the straight line from the higher charge's minimum (x = 0) to the lower's (x = 1). A charge's relaxation energy is its energy at the other's structure above its own minimum. Its phonon energy is from the cell's curvature along Q about that minimum, and its Huang–Rhys factor counts the phonons in its relaxation. A barrier on the curves is the least classical energy at which the two states meet, with the carrier at its band's edge. Tunnelling or a crossing off the line can make a real activation energy far lower, and a repulsive centre's field adds to it. Marcus's is (released − λ)²/4λ, for the mean relaxation energy λ, where the two are within twofold. A capture is inverted if it releases more than the final charge's relaxation energy. Light's energies are vertical ones, between the level and that band's edge. They're given where they lie in the gap and both charges keep the carrier on the defect, and don't show that it glows. A width is at half height, for a Gaussian. It takes one vibration along the line for all those in the cell, and so is narrower than they would give wherever soft and stiff ones both take part. A cross-section is for direct capture by many phonons alone, into one final structure, and is the coefficient over √(3kT/m), with the density-of-states mass. It leaves out capture through excited or hydrogen-like states, other vibrations, Auger capture and light, so a real one can be far larger. The carrier is taken to be in its band, though many oxides trap holes by themselves. A host's atom between the sites, with an empty site beside it, has sometimes just swung aside by about 1 Å, with its bonds whole. A small v is a vacancy.", "notes_with_values_in_HSE06_unless_they_name_another_method": ["Some of these results are doubtful; see the notes after them."], "band_gap_eV": {"HSE06": 1.09, "DD-r²SCAN": 1.1, "HISS": 1.35, "r²SCAN": 0.77}, "level_above_valence_band_eV": {"HSE06": 0.82, "DD-r²SCAN": 0.76, "HISS": 1.11, "r²SCAN": 0.59}, "distance_between_the_minima_u½Å": {"HSE06": 3.8, "DD-r²SCAN": 2.48, "HISS": 3.04, "r²SCAN": 2.98}, "longest_move_of_an_atom_Å": {"HSE06": 0.22, "DD-r²SCAN": 0.22, "HISS": 0.2, "r²SCAN": 0.2}, "states": [{"charge": -1, "net_spin_μB": 2, "structure_in_HSE06": "One B lies on a 4-fold site of Si, with 4 Ge at 2.08 to 2.19 Å. A 4-fold site of Si is empty, 3.94 Å from the B.", "relaxation_energy_eV": {"HSE06": 0.21, "DD-r²SCAN": 0.13, "HISS": 0.19, "r²SCAN": 0.13}, "phonon_energy_meV": {"HSE06": 12, "DD-r²SCAN": 14, "HISS": 13, "r²SCAN": 12}, "Huang_Rhys_factor": {"HSE06": 18.0, "DD-r²SCAN": 9.5, "HISS": 15.0, "r²SCAN": 11.0}}, {"charge": -2, "net_spin_μB": 1, "structure_in_HSE06": "One B lies on a 4-fold site of Si, with 4 Ge at 2.09 to 2.16 Å. A 4-fold site of Si is empty, 3.95 Å from the B.", "relaxation_energy_eV": {"HSE06": 0.14, "DD-r²SCAN": 0.14, "HISS": 0.08, "r²SCAN": 0.08}, "phonon_energy_meV": {"HSE06": 10, "DD-r²SCAN": 15, "HISS": 13, "r²SCAN": 9}, "Huang_Rhys_factor": {"HSE06": 15.0, "DD-r²SCAN": 9.6, "HISS": 6.4, "r²SCAN": 8.9}}], "electron_capture": {"reaction": "B_Si–v_Si(-1) + e⁻ → B_Si–v_Si(-2)", "centre": "repulsive", "energy_released_eV": {"HSE06": 0.27, "DD-r²SCAN": 0.34, "HISS": 0.24, "r²SCAN": 0.19}, "barrier_rests_on_an_extended_curve_in": "DD-r²SCAN", "barrier_on_the_curves_eV": {"HSE06": 0.43, "DD-r²SCAN": 0.09, "HISS": "not found, as the level stops moving", "r²SCAN": 0.14}, "Marcus's_barrier_eV": {"HSE06": 0.01, "DD-r²SCAN": 0.08, "r²SCAN": 0.02}, "emitted_light_eV": {"HSE06": 0.13, "DD-r²SCAN": 0.2, "HISS": 0.15, "r²SCAN": 0.11}, "its_width_at_0_K_eV": {"HSE06": 0.05, "DD-r²SCAN": 0.09, "HISS": 0.04, "r²SCAN": 0.05}, "absorbed_light_that_frees_the_carrier_eV": {"HSE06": 0.48, "DD-r²SCAN": 0.47, "HISS": 0.43, "r²SCAN": 0.31}, "direct_multiphonon_cross_section_at_300_K_cm²": {"HSE06": 2.5e-19, "r²SCAN": 3.2e-17}, "in_HSE06": {"coupling_eV_per_u½Å": 0.0078, "coupling_taken_at": "B_Si–v_Si(-2)", "Sommerfeld_factor_at_300_K": 0.045, "coefficient_at_300_K_cm³_per_s": 5.1e-12, "cross_section_cm²": {"150 K": 3e-21, "450 K": 2.7e-18}, "its_activation_energy_near_300_K_eV": 0.16}}, "hole_capture": {"reaction": "B_Si–v_Si(-2) + h⁺ → B_Si–v_Si(-1)", "centre": "attractive", "energy_released_eV": {"HSE06": 0.82, "DD-r²SCAN": 0.76, "HISS": 1.11, "r²SCAN": 0.59}, "barrier_rests_on_an_extended_curve_in": "HSE06, DD-r²SCAN, HISS and r²SCAN", "barrier_on_the_curves_eV": {"HSE06": 0.47, "DD-r²SCAN": "over 0.9", "HISS": 1.45, "r²SCAN": 0.45}, "Marcus's_barrier_eV": {"HSE06": 0.57, "DD-r²SCAN": 0.72, "r²SCAN": 0.56}, "emitted_light_eV": {"HSE06": 0.61, "DD-r²SCAN": 0.63, "HISS": 0.92, "r²SCAN": 0.46}, "its_width_at_0_K_eV": {"HSE06": 0.11, "DD-r²SCAN": 0.09, "HISS": 0.12, "r²SCAN": 0.09}, "absorbed_light_that_frees_the_carrier_eV": {"HSE06": 0.97, "DD-r²SCAN": 0.9, "HISS": 1.2, "r²SCAN": 0.67}, "doubts_on_the_cross_section": "In HSE06 the capture releases over three times its relaxation energy, where one vibration gives far too little, and other routes usually take over. An attractive centre often captures much faster through its hydrogen-like states.", "direct_multiphonon_cross_section_at_300_K_cm²": {"HSE06": 4.7e-20, "HISS": "under 1e-24", "r²SCAN": 1.7e-19}, "in_HSE06": {"coupling_eV_per_u½Å": 0.0092, "coupling_taken_at": "B_Si–v_Si(-1)", "Sommerfeld_factor_at_300_K": 11.0, "coefficient_at_300_K_cm³_per_s": 8.1e-13, "cross_section_cm²": {"150 K": 2.2e-24, "450 K": 3.6e-18}, "its_activation_energy_near_300_K_eV": 0.32}}, "agreement_between_methods": {"the_level_lies": {"in the gap's upper half": "HSE06, DD-r²SCAN, HISS and r²SCAN"}, "the_lower_barrier_on_the_curves_is": {"neither, within 0.05 eV or both too high": "HSE06", "the electron's": "r²SCAN"}, "the_electron's_capture_is": {"inverted": "HSE06, DD-r²SCAN, HISS and r²SCAN"}, "the_hole's_capture_is": {"inverted": "HSE06, DD-r²SCAN, HISS and r²SCAN"}, "range_of_λ_among_the_hybrids_as_percent_of_its_mean": 29}, "atoms_in_HSE06": {"orbital_that_takes_the_carrier": "By Löwdin's projections at x = 0.5 and one k-point, which can make like atoms differ, it has 18% on Ge1 (mostly p), 14% on Ge4 (mostly p) and 13% on Ge6 (mostly p), and 13% on the half of the atoms that is furthest from the defect.", "bonds_and_near_distances_that_change_most_Å_from_-1_to_-2": ["Ge1–Ge6 3.970 → 3.537", "Ge4–Ge5 3.532 → 3.287", "Ge1–Ge4 4.208 → 4.009", "Ge6–Si3 2.425 → 2.492", "Ge4–Si2 2.424 → 2.470", "Ge1–Si4 2.419 → 2.465", "Si1–Ge5 2.424 → 2.459", "Si3–Ge8 2.417 → 2.446", "Ge7–B1 2.187 → 2.163"], "shortest_distances_between_a_vacancy's_neighbours_Å": ["Ge–Ge 3.53 → 3.29 (3.92 in the perfect crystal)", "Ge–Ge 3.53 → 3.45 (3.92 in the perfect crystal)", "Ge–Ge 3.55 → 3.49 (3.92 in the perfect crystal)", "Ge–Ge 3.97 → 3.54 (3.92 in the perfect crystal)", "Ge–Ge 3.97 → 3.83 (3.92 in the perfect crystal)", "Ge–Ge 4.21 → 4.01 (3.92 in the perfect crystal)"], "columns": "atom | place at x = 0, in Å from the defect's middle | move to x = 1, in Å | moments at x = 0 and 1, in μB", "nearest_atoms": ["B1 | -1.39 1.39 -0.03 | 0.01 0.02 -0.01 | 0.00 0.00", "Ge1 | -0.32 0.32 1.39 | 0.16 -0.03 -0.14 | 0.00 0.00", "Ge2 | -0.13 2.63 -1.23 | 0.00 0.03 -0.03 | 0.00 0.00", "Ge3 | -2.63 0.13 -1.23 | 0.03 0.00 0.00 | 0.00 0.00", "Ge4 | 2.65 -2.65 1.25 | -0.13 -0.03 -0.09 | 0.31 0.15", "Ge5 | 0.13 -2.64 -1.22 | 0.05 -0.05 0.08 | 0.32 0.25", "Ge6 | 2.64 -0.13 -1.22 | -0.16 0.07 0.14 | 0.32 0.03", "Ge7 | -2.63 2.63 1.29 | 0.02 0.00 -0.02 | 0.00 0.00", "Si1 | -1.34 -1.35 -2.65 | 0.05 -0.02 0.05 | 0.06 0.06", "Si2 | 4.12 -1.42 2.74 | -0.06 -0.04 -0.06 | 0.06 0.06", "Si3 | 4.11 -1.38 -2.69 | -0.10 0.04 0.10 | 0.03 0.00", "Si4 | -1.38 -1.38 2.74 | 0.08 0.01 -0.07 | 0.00 0.00", "Ge8 | 5.53 -0.01 -4.10 | -0.05 -0.01 0.05 | 0.02 0.00"]}, "curves_in_HSE06": {"columns": "x | Q in u½Å | the cell's energy in eV above its own minimum, of B_Si–v_Si(-1) | of B_Si–v_Si(-2). Brackets mark a point that the curve leaves out, as one charge's electrons are changing their state there or before it, and a dash one that wasn't obtained.", "points": ["-3.02 | -11.46 | 2.604 | –", "-2.25 | -8.56 | 1.409 | (1.679)", "-1.52 | -5.77 | 0.617 | 0.902", "-0.78 | -2.98 | 0.156 | 0.383", "0.00 | 0.00 | 0.000 | 0.144", "0.25 | 0.95 | 0.015 | 0.087", "0.50 | 1.90 | 0.058 | 0.041", "0.75 | 2.85 | 0.125 | 0.010", "1.00 | 3.80 | 0.214 | 0.000", "1.91 | 7.26 | (0.670) | 0.153", "2.77 | 10.51 | (1.275) | 0.665", "3.43 | 13.03 | – | 1.503", "3.96 | 15.05 | – | 2.730"]}, "host_crystal": {"primitive_cell_Å": ["2.7734 -2.7734 0.0000", "-2.7734 0.0000 -2.7734", "2.7734 2.7734 0.0000"], "supercell_matrix": [[3, 6, 3], [3, 0, 3], [3, 0, -3]], "nearest_image_Å": 16.6, "means_over_directions_in_HSE06": {"optical_permittivity": 12.37, "static_permittivity": 12.4}, "masses_of_one_band_and_valley_in_HSE06": {"electron": {"density_of_states": 0.33, "harmonic_mean": 0.26}, "hole": {"density_of_states": 0.46, "harmonic_mean": 0.16}}}, "notes_on_the_results": {"notes_with_values_in_HSE06_unless_they_name_another_method": ["B_Si–v_Si(-1) has parallel spins that are shared among several atoms, which a hybrid's single determinant may favour too much.", "In the search for starts B_Si–v_Si(-2) had another spin within 0.1 eV, so its spin is undecided.", "In the search for starts this pair at -2 lay above its separated parts at every Fermi level, so there it isn't bound, and would last only while they can't move.", "In DD-r²SCAN an atom ended over 0.25 Å from its start, so the values are for another structure than HSE06's.", "In DD-r²SCAN B_Si–v_Si(-1) changes its electronic state on the way to the valence band, probably as its remaining electron hops to the carrier's atom. Its curve is extended from before that change.", "In HISS the level stops moving along the line before it reaches the conduction band. An excited state, which an extended curve may follow, or other motions could still take it there, so this doesn't show that electrons are captured slowly."]}, "run_times": ["HSE06 relaxation and search for lower electronic states in our DFT code, 3 runs (215 atoms): 41 to 71 s each on one H100.", "HSE06 in our DFT code: both charges' relaxations, the points of both curves, and the searches for lower electronic states (215 atoms): 499 s on one H100.", "HSE06 relaxation of the perfect supercell, and band edges in the primitive cell, in our DFT code (216 atoms): 20 s on one H200.", "HSE06 electron–phonon couplings with the band edges in our DFT code (215 atoms): 444 s on one H100.", "DD-r²SCAN in our DFT code: both charges' relaxations, the points of both curves, and the searches for lower electronic states (215 atoms): 764 s on one H100.", "DD-r²SCAN relaxation of the perfect supercell, and band edges in the primitive cell, in our DFT code (216 atoms): 28 s on one H200.", "HISS in our DFT code: both charges' relaxations, the points of both curves, and the searches for lower electronic states (215 atoms): 547 s on one H100.", "HISS relaxation of the perfect supercell, and band edges in the primitive cell, in our DFT code (216 atoms): 24 s on one H200.", "r²SCAN in our DFT code: both charges' relaxations, the points of both curves, and the searches for lower electronic states (215 atoms): 4,399 s on 32 vCPUs (AMD EPYC 9755).", "r²SCAN relaxation of the perfect supercell, and band edges in the primitive cell, in our DFT code (216 atoms): 45 s on 32 vCPUs (AMD EPYC)."]}